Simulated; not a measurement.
{"material": "amorphous Al₀.₉La₀.₁O₁.₅ on monolayer MoTe₂", "family": "amorphous insulators on monolayer channels", "design": {"channel": "MoTe2", "host": "Al", "guest": "La", "share": 0.1, "nitrogen": 0}, "what": "one periodic stack of amorphous Al₀.₉La₀.₁O₁.₅ and monolayer MoTe₂, with two interfaces", "formula": "Al59La7Mo12H8O103Te24", "method": "A stack is periodic, with one perfect trigonal prismatic sheet of 12 formula units between the two faces of a film of the insulator. The film was melted and quenched alone by the learned potential PET-MAD, with every mass set to 25 u, and four hydrogens on each face, which extra anions balance (two H₂O in an oxide). Restraints kept it within 21 Å, the anions apart, and each hydrogen on an anion near its face. That potential, with D3's dispersion, laid the sheet on the film and set the stack's height. Then r²SCAN+rVV10 relaxed its atoms for up to about eight steps at Γ, and r²SCAN at one other k-point lined up the sheet and the film's middle by the potentials at their atoms. The insulator's edges are medians over 6 cells of the glass alone, which PET-MAD quenched and r²SCAN relaxed. They are from PBE0 with 1/ε∞ of exact exchange, in one snapshot of PET-MAD's zero-point and 300 K vibrations. The sheet is cut from the 2H crystal, as r²SCAN+rVV10 relaxes that. Its edges are the free sheet's in HSE06, each moved as spin–orbit coupling moves r²SCAN's. The code is our DFT code, but for the crystal, the spin–orbit shifts and the glass's ε∞, which are VASP's.", "check_against_measurements": {"summary": "This method failed its check, against 20 barriers for holes by photoemission on MoS₂ and WS₂ of one or more layers. A change of insulator was 1.31 eV off (root mean square), where 0.5 was allowed and predicting no change gives 1.28. The values were 1.0 eV off, and the worst, one each of TiO₂ and ZnO, 2.5 eV. Three changes of channel on silica were 0.95 eV off, against 0.57. Six conduction edges by internal photoemission were from 0.4 eV too low to 1.4 eV too high. These figures are from before hydrogen was tethered to the anions in the melt. The channel's gap, which the barrier for electrons subtracts, is unchecked, as are the density, the permittivity and the bonds.", "properties": {}}, "caveats": ["The barriers rest on the dipoles of the film's faces, which the potential and the assumed amount of hydrogen set, and the standard errors leave that out. The potential feels no long-range field, and nothing keeps a film unpolarised. So a stack's barriers are for the film's middle, between faces whose own can differ by 2 eV. An insulator that is grown on a sheet may meet it quite differently, and its screening of the sheet's gap isn't included.", "A stack has a gap if r²SCAN gives it over 0.3 eV at its one k-point. The others are averaged in, and the mean is unsound if they are the majority.", "By our own rule, a cell is partly crystallised if its cations' strongest Bragg peak is over half a perfect crystal's. Glassy ones have 0.15 to 0.4 of it, and some lie between.", "The hybrid's gaps of these glasses can miss those of real films by about 2 eV either way. Silica's is 9.9 eV against a measured 8.9 (Afanas'ev and Stesmans, 2000).", "The quick quench leaves defects in some films, such as molecules of water, or silicon with under four anions."], "this_stack": {"electron_barrier_ev": 2.041, "hole_barrier_ev": 3.647, "r2scan_gap_at_one_k_point_ev": 1.52}, "mean_of_all_stacks": {"electron_barrier_ev": 1.752, "hole_barrier_ev": 3.939, "percent_with_a_gap": 100.0}, "partly_crystallised": false, "strongest_bragg_peak_of_the_cations": 0.146, "closest_pair_across_without_hydrogen": {"atoms": "Te–O", "angstrom": 3.21}, "hydrogens_on_no_anion": 0, "oxygens_with_two_or_more_hydrogens": 0, "quench_ps": 14.1, "structure_from_learned_potential": {"lattice_angstrom": [[12.271, 0.0, 0.0], [-6.135, 10.627, 0.0], [0.0, 0.0, 27.307]], "sites_fractional": [["Mo", 0.1623, 0.638, 0.0669], ["Te", 0.8288, 0.3052, 0.0013], ["Te", 0.8287, 0.3047, 0.1329], ["Mo", 0.3283, 0.9719, 0.0666], ["Te", 0.9955, 0.6378, 0.0015], ["Te", 0.9965, 0.6381, 0.133], ["Mo", 0.1617, 0.1379, 0.0671], ["Te", 0.8293, 0.8025, 0.0037], ["Te", 0.8293, 0.8052, 0.1322], ["Mo", 0.3282, 0.4715, 0.0672], ["Te", 0.9947, 0.1378, 0.0012], ["Te", 0.9949, 0.1383, 0.1326], ["Mo", 0.4953, 0.8041, 0.0669], ["Te", 0.1615, 0.4705, 0.0013], ["Te", 0.1612, 0.4717, 0.1327], ["Mo", 0.4957, 0.3056, 0.0672], ["Te", 0.1615, 0.9711, 0.0009], ["Te", 0.1637, 0.9727, 0.133], ["Mo", 0.6596, 0.6358, 0.0676], ["Te", 0.3285, 0.3049, 0.0015], ["Te", 0.3285, 0.3048, 0.1329], ["Mo", 0.8274, 0.9722, 0.0673], ["Te", 0.4945, 0.6368, 0.0013], ["Te", 0.4948, 0.6382, 0.1329], ["Mo", 0.6625, 0.1379, 0.067], ["Te", 0.3292, 0.8048, 0.0009], ["Te", 0.3287, 0.8055, 0.1321], ["Mo", 0.8287, 0.4717, 0.0675], ["Te", 0.496, 0.1389, 0.0013], ["Te", 0.4953, 0.1381, 0.1324], ["Mo", 0.9984, 0.8055, 0.0677], ["Te", 0.6621, 0.4714, 0.0014], ["Te", 0.6615, 0.4709, 0.1333], ["Mo", 0.9952, 0.305, 0.067], ["Te", 0.6611, 0.9704, 0.001], ["Te", 0.6606, 0.9706, 0.133], ["O", 0.1778, 0.2824, 0.7442], ["O", 0.9075, 0.5633, 0.617], ["Al", 0.522, 0.0777, 0.6202], ["O", 0.127, 0.0753, 0.5419], ["La", 0.8695, 0.1306, 0.3296], ["O", 0.1085, 0.597, 0.8034], ["O", 0.2534, 0.6159, 0.888], ["O", 0.2747, 0.2342, 0.6192], ["Al", 0.2958, 0.6074, 0.4124], ["Al", 0.853, 0.1922, 0.6509], ["Al", 0.8055, 0.2984, 0.7578], ["Al", 0.0845, 0.0609, 0.372], ["Al", 0.2669, 0.8854, 0.5785], ["O", 0.5379, 0.8161, 0.4591], ["Al", 0.7599, 0.5752, 0.3986], ["O", 0.519, 0.7401, 0.8917], ["O", 0.4669, 0.7909, 0.2258], ["O", 0.0111, 0.242, 0.6663], ["O", 0.6831, 0.1854, 0.3293], ["O", 0.3798, 0.6829, 0.5532], ["O", 0.6955, 0.7598, 0.252], ["O", 0.0326, 0.0067, 0.6268], ["O", 0.4135, 0.9856, 0.3187], ["O", 0.0709, 0.2522, 0.5713], ["Al", 0.1195, 0.1535, 0.5975], ["O", 0.1169, 0.6622, 0.7177], ["O", 0.2941, 0.4311, 0.3394], ["O", 0.9359, 0.8447, 0.5082], ["Al", 0.6547, 0.281, 0.3683], ["O", 0.9777, 0.3441, 0.3504], ["O", 0.1326, 0.8288, 0.4597], ["O", 0.6672, 0.6795, 0.495], ["O", 0.2712, 0.4779, 0.8282], ["O", 0.3513, 0.7968, 0.7164], ["O", 0.6611, 0.9717, 0.2852], ["Al", 0.6091, 0.5447, 0.6934], ["O", 0.6247, 0.7377, 0.586], ["O", 0.5254, 0.3473, 0.4725], ["Al", 0.5837, 0.6857, 0.4412], ["Al", 0.5102, 0.88, 0.6986], ["Al", 0.7833, 0.2503, 0.5647], ["O", 0.8595, 0.7825, 0.5871], ["O", 0.3115, 0.5148, 0.2411], ["La", 0.3194, 0.222, 0.7006], ["O", 0.5285, 0.936, 0.638], ["Al", 0.3814, 0.8603, 0.366], ["O", 0.3045, 0.7026, 0.3638], ["O", 0.226, 0.4728, 0.6389], ["O", 0.4869, 0.5184, 0.6504], ["O", 0.383, 0.0403, 0.5894], ["O", 0.0892, 0.2057, 0.3846], ["O", 0.2205, 0.8546, 0.7873], ["Al", 0.5573, 0.3524, 0.7741], ["O", 0.5472, 0.9328, 0.3717], ["Al", 0.368, 0.5482, 0.6692], ["Al", 0.9232, 0.766, 0.8377], ["La", 0.8859, 0.8603, 0.7359], ["O", 0.643, 0.4633, 0.8164], ["O", 0.3821, 0.102, 0.4792], ["Al", 0.4761, 0.6909, 0.7614], ["Al", 0.7702, 0.1935, 0.4515], ["La", 0.063, 0.167, 0.4815], ["O", 0.3749, 0.7192, 0.7999], ["La", 0.3858, 0.3814, 0.4083], ["Al", 0.131, 0.3469, 0.3503], ["O", 0.1241, 0.0067, 0.7201], ["Al", 0.262, 0.6158, 0.5987], ["O", 0.3382, 0.9483, 0.4049], ["O", 0.8086, 0.9528, 0.526], ["O", 0.9655, 0.1468, 0.8542], ["O", 0.5341, 0.6459, 0.813], ["Al", 0.5094, 0.2126, 0.4459], ["Al", 0.5275, 0.1185, 0.736], ["O", 0.8426, 0.3976, 0.5348], ["O", 0.7801, 0.22, 0.6999], ["O", 0.6839, 0.6488, 0.7405], ["O", 0.161, 0.4546, 0.4076], ["O", 0.7741, 0.1763, 0.8061], ["O", 0.2323, 0.913, 0.6799], ["O", 0.9032, 0.3325, 0.6138], ["La", 0.3791, 0.241, 0.543], ["Al", 0.6449, 0.9206, 0.4155], ["O", 0.5187, 0.6831, 0.3083], ["O", 0.9595, 0.7819, 0.6758], ["Al", 0.5818, 0.8126, 0.267], ["Al", 0.0739, 0.3644, 0.6126], ["O", 0.0151, 0.5723, 0.426], ["O", 0.0728, 0.252, 0.292], ["O", 0.7538, 0.6692, 0.3387], ["O", 0.1072, 0.5057, 0.5777], ["Al", 0.0092, 0.4368, 0.4024], ["O", 0.6335, 0.2596, 0.7655], ["Al", 0.8733, 0.6819, 0.6278], ["La", 0.7266, 0.3706, 0.6611], ["Al", 0.2259, 0.7679, 0.6769], ["Al", 0.0148, 0.9146, 0.5648], ["Al", 0.8916, 0.4841, 0.4776], ["Al", 0.5938, 0.5837, 0.5982], ["Al", 0.9303, 0.2619, 0.8288], ["O", 0.0618, 0.0031, 0.4322], ["O", 0.7719, 0.0981, 0.6015], ["O", 0.2743, 0.6896, 0.4627], ["O", 0.6976, 0.8147, 0.4005], ["O", 0.8801, 0.0683, 0.7425], ["O", 0.5542, 0.9064, 0.5464], ["Al", 0.0989, 0.9223, 0.6577], ["Al", 0.3969, 0.5194, 0.293], ["O", 0.7561, 0.7213, 0.843], ["Al", 0.7293, 0.0348, 0.7703], ["Al", 0.4163, 0.7906, 0.5044], ["O", 0.9828, 0.7516, 0.8924], ["O", 0.8879, 0.7448, 0.4104], ["Al", 0.3024, 0.406, 0.7774], ["O", 0.0081, 0.382, 0.8689], ["O", 0.5156, 0.4794, 0.2879], ["Al", 0.6362, 0.513, 0.4884], ["O", 0.4104, 0.6921, 0.643], ["Al", 0.126, 0.6814, 0.4685], ["O", 0.7099, 0.582, 0.6421], ["O", 0.5269, 0.1559, 0.6746], ["O", 0.6474, 0.2136, 0.4306], ["O", 0.7401, 0.4396, 0.3693], ["O", 0.8988, 0.346, 0.448], ["Al", 0.9716, 0.5173, 0.5702], ["O", 0.3755, 0.54, 0.7334], ["O", 0.5848, 0.803, 0.7225], ["Al", 0.5764, 0.0288, 0.318], ["Al", 0.3943, 0.6423, 0.8532], ["O", 0.7905, 0.91, 0.8979], ["O", 0.5692, 0.3924, 0.7092], ["Al", 0.0177, 0.2264, 0.7309], ["Al", 0.6546, 0.6022, 0.8028], ["Al", 0.353, 0.0634, 0.3581], ["Al", 0.7736, 0.7981, 0.5361], ["O", 0.48, 0.2131, 0.3798], ["Al", 0.6338, 0.6305, 0.2979], ["Al", 0.1398, 0.506, 0.8441], ["O", 0.728, 0.9237, 0.8141], ["O", 0.9292, 0.9644, 0.3457], ["Al", 0.717, 0.0103, 0.5467], ["O", 0.0183, 0.6108, 0.5161], ["Al", 0.9909, 0.6002, 0.7608], ["O", 0.224, 0.0779, 0.3496], ["O", 0.9666, 0.9232, 0.8192], ["O", 0.1197, 0.8721, 0.5922], ["Al", 0.2329, 0.9596, 0.7445], ["O", 0.8631, 0.4565, 0.7405], ["Al", 0.8265, 0.8148, 0.3701], ["Al", 0.9997, 0.8483, 0.4524], ["Al", 0.8786, 0.9826, 0.8439], ["O", 0.7763, 0.0757, 0.4169], ["O", 0.42, 0.5823, 0.4285], ["Al", 0.6549, 0.7881, 0.8584], ["O", 0.4045, 0.3438, 0.7766], ["Al", 0.5128, 0.7926, 0.5952], ["O", 0.5839, 0.0099, 0.7426], ["O", 0.3789, 0.0992, 0.7514], ["O", 0.24, 0.7482, 0.6138], ["O", 0.6087, 0.5532, 0.4209], ["O", 0.9336, 0.6998, 0.7825], ["Al", 0.2452, 0.7319, 0.7722], ["O", 0.5712, 0.4774, 0.5516], ["O", 0.6421, 0.2207, 0.5923], ["O", 0.271, 0.285, 0.4787], ["O", 0.7791, 0.5275, 0.4641], ["O", 0.7547, 0.1494, 0.5127], ["Al", 0.2926, 0.9432, 0.4667], ["O", 0.3179, 0.8669, 0.5176], ["O", 0.9789, 0.3199, 0.7687], ["H", 0.3972, 0.7051, 0.2265], ["H", 0.3278, 0.4783, 0.2129], ["H", 0.112, 0.2962, 0.2622], ["H", 0.7613, 0.7875, 0.2278], ["H", 0.2522, 0.6875, 0.9018], ["H", 0.8191, 0.8775, 0.9243], ["H", 0.9782, 0.6728, 0.8993], ["H", 0.0067, 0.1767, 0.8855]]}, "structure_after_r2scan": {"lattice_angstrom": [[12.271, 0.0, 0.0], [-6.135, 10.627, 0.0], [0.0, 0.0, 27.307]], "sites_fractional": [["Mo", 0.142, 0.5956, 0.0667], ["Te", 0.8124, 0.2674, 0.0028], ["Te", 0.8134, 0.2681, 0.1317], ["Mo", 0.3132, 0.9398, 0.0675], ["Te", 0.9799, 0.6002, 0.0007], ["Te", 0.981, 0.601, 0.1337], ["Mo", 0.1429, 0.0964, 0.0676], ["Te", 0.8138, 0.7664, 0.0043], ["Te", 0.8148, 0.7685, 0.1303], ["Mo", 0.313, 0.4379, 0.0678], ["Te", 0.9815, 0.1021, 0.0006], ["Te", 0.9794, 0.1012, 0.1337], ["Mo", 0.4851, 0.7681, 0.0673], ["Te", 0.1471, 0.4331, 0.0004], ["Te", 0.1446, 0.4334, 0.1336], ["Mo", 0.4851, 0.2682, 0.0679], ["Te", 0.1479, 0.9356, 0.0002], ["Te", 0.1474, 0.9347, 0.1345], ["Mo", 0.6413, 0.5947, 0.0675], ["Te", 0.3141, 0.2678, 0.0035], ["Te", 0.3134, 0.2675, 0.1322], ["Mo", 0.813, 0.9399, 0.0668], ["Te", 0.4792, 0.5998, 0.0008], ["Te", 0.481, 0.6019, 0.1338], ["Mo", 0.6427, 0.0968, 0.0677], ["Te", 0.3141, 0.7691, 0.0035], ["Te", 0.3122, 0.7668, 0.1309], ["Mo", 0.8127, 0.4387, 0.0673], ["Te", 0.4806, 0.1018, 0.001], ["Te", 0.4802, 0.1009, 0.1346], ["Mo", 0.9875, 0.7688, 0.0671], ["Te", 0.6459, 0.4336, 0.0005], ["Te", 0.6471, 0.4345, 0.1347], ["Mo", 0.9835, 0.2677, 0.067], ["Te", 0.6455, 0.9349, 0.0004], ["Te", 0.6473, 0.9343, 0.134], ["O", 0.1803, 0.2893, 0.7435], ["O", 0.9107, 0.5709, 0.6164], ["Al", 0.525, 0.0862, 0.6202], ["O", 0.1292, 0.0814, 0.5419], ["La", 0.8722, 0.1396, 0.3274], ["O", 0.1131, 0.6033, 0.8034], ["O", 0.2572, 0.6199, 0.8884], ["O", 0.277, 0.2405, 0.6191], ["Al", 0.2996, 0.6169, 0.4119], ["Al", 0.8557, 0.1993, 0.6502], ["Al", 0.8083, 0.3041, 0.7576], ["Al", 0.0872, 0.0695, 0.3718], ["Al", 0.2709, 0.8929, 0.5782], ["O", 0.541, 0.826, 0.4584], ["Al", 0.7623, 0.5835, 0.3977], ["O", 0.5231, 0.7426, 0.8924], ["O", 0.4627, 0.8053, 0.2315], ["O", 0.0137, 0.2494, 0.6659], ["O", 0.6858, 0.1937, 0.3286], ["O", 0.3827, 0.6912, 0.5526], ["O", 0.696, 0.7688, 0.2506], ["O", 0.0361, 0.0131, 0.6267], ["O", 0.4165, 0.9944, 0.3176], ["O", 0.0737, 0.2587, 0.5707], ["Al", 0.1216, 0.1596, 0.5973], ["O", 0.1198, 0.668, 0.7173], ["O", 0.2996, 0.4378, 0.3401], ["O", 0.9397, 0.8514, 0.5078], ["Al", 0.6574, 0.2894, 0.3675], ["O", 0.9814, 0.3509, 0.3504], ["O", 0.1355, 0.8365, 0.4591], ["O", 0.6703, 0.6884, 0.4946], ["O", 0.2745, 0.4841, 0.8279], ["O", 0.3553, 0.8033, 0.7168], ["O", 0.6678, 0.9816, 0.2854], ["Al", 0.6124, 0.5516, 0.6931], ["O", 0.6286, 0.7459, 0.5862], ["O", 0.5282, 0.3554, 0.4719], ["Al", 0.587, 0.6946, 0.4406], ["Al", 0.5142, 0.8878, 0.6986], ["Al", 0.7857, 0.2579, 0.5641], ["O", 0.8624, 0.7891, 0.5867], ["O", 0.304, 0.5273, 0.2456], ["La", 0.3228, 0.2283, 0.7003], ["O", 0.5309, 0.9436, 0.6381], ["Al", 0.3845, 0.8693, 0.3649], ["O", 0.3081, 0.7115, 0.3633], ["O", 0.2294, 0.4792, 0.6382], ["O", 0.4902, 0.5254, 0.6501], ["O", 0.386, 0.048, 0.5894], ["O", 0.0955, 0.2153, 0.3863], ["O", 0.2235, 0.8608, 0.7873], ["Al", 0.5598, 0.3584, 0.774], ["O", 0.5504, 0.9414, 0.3705], ["Al", 0.371, 0.5548, 0.6689], ["Al", 0.9279, 0.7714, 0.8381], ["La", 0.8906, 0.8685, 0.7371], ["O", 0.6432, 0.4686, 0.8167], ["O", 0.383, 0.1108, 0.4783], ["Al", 0.4798, 0.6983, 0.7616], ["Al", 0.7732, 0.2015, 0.4508], ["La", 0.0614, 0.1721, 0.4815], ["O", 0.3792, 0.7262, 0.8006], ["La", 0.3861, 0.3896, 0.4097], ["Al", 0.1355, 0.3542, 0.3506], ["O", 0.1271, 0.0132, 0.7203], ["Al", 0.2656, 0.6231, 0.5983], ["O", 0.3419, 0.9574, 0.4041], ["O", 0.815, 0.9624, 0.5257], ["O", 0.9682, 0.1522, 0.8545], ["O", 0.5385, 0.6527, 0.8127], ["Al", 0.5115, 0.2206, 0.4451], ["Al", 0.5309, 0.1256, 0.7359], ["O", 0.8457, 0.4053, 0.5341], ["O", 0.7838, 0.2286, 0.6991], ["O", 0.6886, 0.6557, 0.7401], ["O", 0.1651, 0.4639, 0.4069], ["O", 0.7771, 0.1819, 0.806], ["O", 0.2351, 0.9191, 0.6804], ["O", 0.9066, 0.3399, 0.6129], ["La", 0.3813, 0.2507, 0.5422], ["Al", 0.6479, 0.9292, 0.4143], ["O", 0.5234, 0.6912, 0.309], ["O", 0.9616, 0.7887, 0.6759], ["Al", 0.5839, 0.8212, 0.2678], ["Al", 0.0773, 0.3715, 0.612], ["O", 0.0178, 0.5799, 0.4255], ["O", 0.0789, 0.2582, 0.2928], ["O", 0.7553, 0.6771, 0.3377], ["O", 0.1107, 0.5131, 0.5772], ["Al", 0.0129, 0.4446, 0.4021], ["O", 0.6372, 0.2666, 0.7653], ["Al", 0.8762, 0.6892, 0.6276], ["La", 0.7323, 0.3796, 0.6614], ["Al", 0.2297, 0.7744, 0.6771], ["Al", 0.0182, 0.9209, 0.5645], ["Al", 0.8947, 0.4922, 0.477], ["Al", 0.5975, 0.5916, 0.5979], ["Al", 0.9329, 0.2675, 0.829], ["O", 0.0625, 0.0099, 0.4319], ["O", 0.7752, 0.1057, 0.6007], ["O", 0.2768, 0.6972, 0.4625], ["O", 0.701, 0.8231, 0.4003], ["O", 0.8817, 0.0745, 0.7422], ["O", 0.5581, 0.9139, 0.546], ["Al", 0.1019, 0.9286, 0.6578], ["Al", 0.3994, 0.5283, 0.293], ["O", 0.7603, 0.7263, 0.8427], ["Al", 0.7316, 0.0393, 0.7714], ["Al", 0.4199, 0.7994, 0.5038], ["O", 0.9873, 0.7627, 0.8936], ["O", 0.8903, 0.7527, 0.4094], ["Al", 0.305, 0.4125, 0.7769], ["O", 0.0106, 0.3882, 0.8686], ["O", 0.5178, 0.4892, 0.2839], ["Al", 0.6393, 0.5214, 0.4879], ["O", 0.4136, 0.6986, 0.6424], ["Al", 0.129, 0.6892, 0.4679], ["O", 0.7129, 0.5892, 0.6417], ["O", 0.5294, 0.1638, 0.6747], ["O", 0.6503, 0.2222, 0.43], ["O", 0.7433, 0.448, 0.369], ["O", 0.902, 0.3537, 0.4476], ["Al", 0.9746, 0.5244, 0.5697], ["O", 0.3788, 0.5473, 0.7332], ["O", 0.5894, 0.8117, 0.7232], ["Al", 0.5794, 0.0374, 0.3166], ["Al", 0.3979, 0.6478, 0.8538], ["O", 0.7961, 0.9098, 0.8998], ["O", 0.573, 0.3996, 0.7091], ["Al", 0.0199, 0.2329, 0.7306], ["Al", 0.6584, 0.6085, 0.8024], ["Al", 0.356, 0.0719, 0.357], ["Al", 0.7785, 0.8068, 0.5352], ["O", 0.4827, 0.222, 0.3791], ["Al", 0.6366, 0.6385, 0.2959], ["Al", 0.1434, 0.5123, 0.8446], ["O", 0.7336, 0.9313, 0.8162], ["O", 0.9315, 0.9741, 0.3454], ["Al", 0.7209, 0.0179, 0.5461], ["O", 0.0217, 0.6182, 0.5156], ["Al", 0.9953, 0.6062, 0.761], ["O", 0.2252, 0.0834, 0.3494], ["O", 0.9707, 0.9289, 0.8199], ["O", 0.123, 0.8784, 0.5921], ["Al", 0.236, 0.9664, 0.745], ["O", 0.8667, 0.4627, 0.7409], ["Al", 0.8288, 0.8229, 0.369], ["Al", 0.0023, 0.8552, 0.4517], ["Al", 0.8834, 0.987, 0.8464], ["O", 0.7796, 0.0844, 0.416], ["O", 0.4233, 0.5916, 0.4287], ["Al", 0.6595, 0.7924, 0.8595], ["O", 0.4069, 0.3505, 0.7758], ["Al", 0.5159, 0.7996, 0.5946], ["O", 0.5878, 0.0173, 0.7428], ["O", 0.3824, 0.1057, 0.7518], ["O", 0.244, 0.7559, 0.6138], ["O", 0.6115, 0.5615, 0.4206], ["O", 0.9377, 0.7052, 0.783], ["Al", 0.2498, 0.7389, 0.773], ["O", 0.5744, 0.4853, 0.5511], ["O", 0.6456, 0.2287, 0.5925], ["O", 0.2727, 0.294, 0.4799], ["O", 0.7821, 0.5359, 0.4636], ["O", 0.7575, 0.157, 0.5121], ["Al", 0.2955, 0.9515, 0.4659], ["O", 0.3221, 0.8763, 0.5171], ["O", 0.981, 0.3255, 0.7687], ["H", 0.3889, 0.7221, 0.2334], ["H", 0.3236, 0.511, 0.2134], ["H", 0.1208, 0.3016, 0.2632], ["H", 0.7569, 0.7926, 0.2245], ["H", 0.2568, 0.686, 0.9073], ["H", 0.8238, 0.8721, 0.9245], ["H", 0.9764, 0.6848, 0.9061], ["H", 0.0208, 0.1875, 0.8832]]}, "definitions": "The barrier for holes is the channel's valence edge less the insulator's, and that for electrons is the insulator's conduction edge less the channel's. By our own rule, the glass's valence edge passes over one filled level for every 20 anions, which in oxides usually puts it 0.2 to 0.7 eV under the highest, and with nitrogen can put it further. Its conduction edge passes over up to as many empty levels that are spread over fewer than ten atoms.", "run_times": ["r²SCAN and HSE06 on the channel in our DFT code, 2 runs (3 to 12 atoms): 17 to 235 s each on 16 vCPUs (AMD EPYC, Intel Xeon).", "melt, quench and vibrations of the glass with PET-MAD, 6 runs (120 atoms): 2,777 to 2,895 s each on 4 vCPUs (AMD EPYC).", "r²SCAN relaxation of the glass in our DFT code, 6 runs (120 atoms): 106 to 367 s each on 16 vCPUs (AMD EPYC, Intel Xeon).", "levels of the glass in our DFT code, once with HSE06 and twice with dielectric-dependent PBE0, 6 runs (120 atoms): 172 to 497 s each on 16 vCPUs (AMD EPYC, Intel Xeon).", "melt and quench of the film with PET-MAD, 16 runs (177 atoms): 2,687 to 3,466 s each on 4 vCPUs (AMD EPYC).", "relaxation of the sheet on the film with PET-MAD and D3, 16 runs (213 atoms): 375 to 1,069 s each on 4 vCPUs (AMD EPYC, Intel Xeon).", "r²SCAN+rVV10 relaxation of the stack in our DFT code, 16 runs (213 atoms): 80 to 313 s each on 16 vCPUs (AMD EPYC, Intel Xeon)."]}